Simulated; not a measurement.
{"formula": "Cd2Br3F", "space_group": "C2/m", "property": "band gap", "method": {"name": "HSE06, without phonons or spin–orbit coupling, but for the values that name the coupling", "program": "dft"}, "notes": ["Coordinates of k are in the reciprocal axes of the conventional cell."], "structure": {"cell": {"a": 17.014, "b": 3.879, "c": 12.653, "beta": 126.3}, "sites": [["Cd", "4i", 0.2174, 0, 0.0981], ["Cd", "4i", 0.2752, 0, 0.6484], ["Br", "4i", 0.0993, 0, 0.1776], ["Br", "4i", 0.3582, 0, 0.5138], ["Br", "4i", 0.3769, 0, 0.0997], ["F", "4i", 0.2272, 0, 0.7792]], "relaxed_in": "r²SCAN+rVV10", "starting_structure": "a calculated one from the Alexandria database"}, "values": {"band_gap_eV": 4.05, "gap_type": "indirect", "valence_top_at": "zone-boundary point k = (0, 0, 0.5)", "conduction_bottom_at": "Γ", "least_direct_gap_eV": 4.08, "least_direct_gap_at": "Γ", "band_gap_with_spin_orbit_eV": 4.0}, "ground_state": {"method": "r²SCAN+rVV10", "program": "dft", "energy_above_hull_meV_per_atom": 49, "band_gap_eV": 3.38, "magnetic_order": "none"}, "notes_on_the_results": {"notes": ["The gap with spin–orbit coupling is HSE06's, less the 0.05 eV that the coupling takes from the gap in r²SCAN on this structure."], "on_the_method": {"known_error": "In our tests on ten ionic halides to which it gave 4 to 6 eV, HSE06 was 1.1 to 2.6 eV narrower than the measured band gap."}}, "run_times": {"this_property": ["HSE06 single point with band energies (12 atoms, 24 k-points, bands at 4 k-points): 15 s on 16 vCPUs (AMD EPYC).", "r²SCAN single point, 2 runs (12 atoms): 8 s (36 k-points) and 17 s (120 k-points) on 4 vCPUs (AMD EPYC).", "r²SCAN single point with band energies (12 atoms, 36 k-points, bands at 61 k-points): 7 s on 16 vCPUs (AMD EPYC).", "r²SCAN single point with band energies (12 atoms, 36 k-points, bands at 10 k-points): 9 s on 4 vCPUs (AMD EPYC).", "r²SCAN+SOC single point with band energies (12 atoms, 36 k-points, with a search for the band edges over many further k-points): 9 s on 16 vCPUs (AMD EPYC).", "Together these used 11 vCPU-minutes.", "Of these, the runs added for a study of the band edges with spin–orbit coupling (methods run: r²SCAN, r²SCAN+SOC) used 6.5 vCPU-minutes.", "A calculation may also rest on runs that weren't added for it."]}}